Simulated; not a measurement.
{"series": "The step along [001] between (110) terraces, on the (430) faces of B2 crystals", "what_changes": "the crystal", "about": "These values are gathered from the members' own records, and the series may have further members that aren't given here. A pair of members is compared in the methods that have both. The methods disagree on it if two put it in opposite orders, each by more than any stated margin, and it's otherwise too close to tell if one is within that margin. Signs are counted likewise. A percentage is null where the mean size is within the margin. Agreement between methods doesn't show that they're right.", "quantities": [{"quantity": "the step's energy, in meV/Å, with its lowest ending and the chemical potentials midway", "methods_and_checks": ["Single points in VASP on PBEsol's structures, each stretched to the method's own bulk lattice, at 0 K and with no reconstruction. The slabs are about 18 Å thick, with 0.3 eV of smearing. The method missed our check against 13 measured step energies: r²SCAN+rVV10 was within 20% on Cu, Ag, Pt and Pb, but far off on TiN(111) and Nb(110). Its dipoles were 28% and 76% under two measured ones."], "members": [{"member": "NiAl", "r²SCAN+rVV10": 103.6, "PBEsol": 101.1, "RPBE": 105.5, "LDA": 93.8}, {"member": "RuAl", "note": "The energy is negative in r²SCAN+rVV10, PBEsol, RPBE and LDA, by which the unreconstructed terrace may be unstable against forming steps.", "r²SCAN+rVV10": -103.4, "PBEsol": -107.5, "RPBE": -86.1, "LDA": -121.7}], "agreement": {"margin": 3.0, "all methods": {"on_each_member's_sign": {"agree": 2, "disagree": 0}, "on_each_pair's_order": {"agree": 1, "disagree": 0}}, "PBEsol against r²SCAN+rVV10": {"on_each_member's_sign": {"agree": 2, "disagree": 0}, "on_each_pair's_order": {"agree": 1, "disagree": 0}, "mean_difference": -3.3, "mean_absolute_difference_as_percent_of_the_mean_size": 3.2, "mean_absolute_difference_in_changes_between_members_as_percent_of_their_mean_size": 0.8}, "RPBE against r²SCAN+rVV10": {"on_each_member's_sign": {"agree": 2, "disagree": 0}, "on_each_pair's_order": {"agree": 1, "disagree": 0}, "mean_difference": 9.6, "mean_absolute_difference_as_percent_of_the_mean_size": 9.3, "mean_absolute_difference_in_changes_between_members_as_percent_of_their_mean_size": 7.4}, "LDA against r²SCAN+rVV10": {"on_each_member's_sign": {"agree": 2, "disagree": 0}, "on_each_pair's_order": {"agree": 1, "disagree": 0}, "mean_difference": -14.0, "mean_absolute_difference_as_percent_of_the_mean_size": 13.6, "mean_absolute_difference_in_changes_between_members_as_percent_of_their_mean_size": 4.1}}}, {"quantity": "the step's dipole, in debye for each period, with its lowest ending and the chemical potentials midway", "methods_and_checks": ["Single points in VASP on PBEsol's structures, each stretched to the method's own bulk lattice, at 0 K and with no reconstruction. The slabs are about 18 Å thick, with 0.3 eV of smearing. The method missed our check against 13 measured step energies: r²SCAN+rVV10 was within 20% on Cu, Ag, Pt and Pb, but far off on TiN(111) and Nb(110). Its dipoles were 28% and 76% under two measured ones."], "members": [{"member": "NiAl", "r²SCAN+rVV10": 0.279, "PBEsol": 0.266, "RPBE": 0.241, "LDA": 0.273}, {"member": "RuAl", "note": "The energy is negative in r²SCAN+rVV10, PBEsol, RPBE and LDA, by which the unreconstructed terrace may be unstable against forming steps.", "r²SCAN+rVV10": 0.2, "PBEsol": 0.209, "RPBE": 0.187, "LDA": 0.221}], "agreement": {"margin": 0.02, "all methods": {"on_each_member's_sign": {"agree": 2, "disagree": 0}, "on_each_pair's_order": {"agree": 1, "disagree": 0}}, "PBEsol against r²SCAN+rVV10": {"on_each_member's_sign": {"agree": 2, "disagree": 0}, "on_each_pair's_order": {"agree": 1, "disagree": 0}, "mean_difference": -0.002, "mean_absolute_difference_as_percent_of_the_mean_size": 4.6, "mean_absolute_difference_in_changes_between_members_as_percent_of_their_mean_size": 27.8}, "RPBE against r²SCAN+rVV10": {"on_each_member's_sign": {"agree": 2, "disagree": 0}, "on_each_pair's_order": {"agree": 1, "disagree": 0}, "mean_difference": -0.0255, "mean_absolute_difference_as_percent_of_the_mean_size": 10.6, "mean_absolute_difference_in_changes_between_members_as_percent_of_their_mean_size": 31.6}, "LDA against r²SCAN+rVV10": {"on_each_member's_sign": {"agree": 2, "disagree": 0}, "on_each_pair's_order": {"agree": 1, "disagree": 0}, "mean_difference": 0.0075, "mean_absolute_difference_as_percent_of_the_mean_size": 5.6, "mean_absolute_difference_in_changes_between_members_as_percent_of_their_mean_size": 34.2}}}]}